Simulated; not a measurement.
{"formula": "Hf3FeZn", "space_group": "Fmmm", "property": "relaxed structure and formation energy", "method": {"name": "r²SCAN", "program": "dft", "known_error": "On alloys and other crystals with few anions or none in our tests, it missed measured formation enthalpies by 0.05 eV per atom and volumes by 1.5% on average. Its competing phases and elements may have used any of our builds. Put on one zero, their energies agreed within 0.13 meV per atom in nine of ten, but about one magnetic run in fifty ended in another state."}, "notes": ["A learned potential took the relaxation's first steps, and DFT finished it. No distortion of lower symmetry was looked for, except any that an order of spins or orbitals brings, so the crystal may be unstable against one.", "The values with spin–orbit coupling rest on a further run, with no atom moved. All the others leave it out.", "The hull is built from a list of measured and predicted phases of these elements, in the same method. Most of those were relaxed by a learned potential and then loosely by DFT, which in a few left the potential's cell as it was.", "In our tests the cohesive energies of 22 transition metals missed by 0.4 eV per atom on average, and a compound carries its elements' errors in proportion.", "The states at the Fermi level are averaged over about 0.1 eV.", "A label such as Hf1 counts that element's sites, in the structure's order.", "The formation energy is relative to hcp Hf, ferromagnetic bcc Fe and hcp Zn.", "Our list of phases has no other structure of this formula, so none was compared.", "r²SCAN puts the magnetic metals Cr, Fe and Co too low in energy beside many of their compounds, so one that has been made can seem unstable, most of all where that element is among its competing phases. In our tests, the formation energies of CoSb, Co₂P, Zr₂Co, HfCo₂, FeGe, FeSi and Cr₃Si lay about 0.1 to 0.2 eV per atom above measured ones, but those of Pt's alloys with Cr or Fe (CrPt₃, FePt, FePt₃ and Fe₃Pt) lay about as far below."], "structure": {"cell": {"a": 5.695, "b": 8.842, "c": 14.591}, "sites": [["Hf", "8i", 0, 0, 0.1983], ["Hf", "16m", 0, 0.1792, 0.3876], ["Fe", "8f", 0.25, 0.25, 0.25], ["Zn", "8g", 0.2031, 0, 0]], "relaxed_in": "r²SCAN", "before_relaxation": {"source": "a calculated one from the Alexandria database", "space_group": "Fmmm", "cell": {"a": 5.711, "b": 8.886, "c": 14.714}, "sites": [["Hf", "8i", 0, 0, 0.1976], ["Hf", "16m", 0, 0.1781, 0.387], ["Fe", "8f", 0.25, 0.25, 0.25], ["Zn", "8g", 0.2054, 0, 0]]}}, "values": {"formation_energy_eV_per_atom": -0.055, "energy_above_hull_meV_per_atom": 143, "cohesive_energy_eV_per_atom": 5.1, "band_gap_eV": 0.0, "states_at_fermi_level_per_eV_per_atom": 0.91, "unenhanced_sommerfeld_coefficient_mJ_per_K2_per_mol_of_atoms": 2.15, "density_g_per_cm3": 11.87, "volume_Å3_per_atom": 18.37, "magnetic_order": "none", "formation_energy_with_spin_orbit_eV_per_atom": -0.059, "band_gap_with_spin_orbit_eV": 0.0, "states_at_fermi_level_with_spin_orbit_per_eV_per_atom": 0.93, "dimensions_of_bonding": 3, "is_polar": false, "nearest_neighbours_Å": {"Zn–Zn": 2.31, "Hf–Fe": 2.54}, "neighbours": {"Hf1": "4 Fe at 2.74 Å, 10 Hf at 3.10 to 3.49 Å and 2 Zn at 3.12 Å", "Hf2": "2 Fe at 2.54 Å (68° apart), 2 Zn at 2.84 Å and 8 Hf at 3.10 to 3.49 Å [2 more Zn at 3.48 Å]", "Fe": "8 Hf (4 at 2.54 and 4 at 2.74 Å) and 2 Fe at 2.85 Å", "Zn": "1 Zn at 2.31 Å and 6 Hf (4 at 2.84 and 2 at 3.12 Å)"}, "lowest_mixture_of_other_formulas": [{"formula": "Hf2Zn", "space_group": "I4/mmm", "share_of_atoms": 0.6, "formation_energy_eV_per_atom": -0.202, "structure_is_from": "the Materials Project"}, {"formula": "HfFe2", "space_group": "Fd-3m", "share_of_atoms": 0.3, "formation_energy_eV_per_atom": -0.256, "structure_is_from": "the Materials Project"}, {"formula": "Hf", "share_of_atoms": 0.1}], "energy_above_that_mixture_meV_per_atom": 143}, "notes_on_the_results": {"notes": ["No lower state came from starting with parallel or opposed spins. The first, coarse run had moments, which died in the relaxation."]}, "run_times": {"relaxation_and_ground_state": ["The learned potential PET-OMat, first guess at the structure, which DFT may not use (10 atoms): 8 s on 4 vCPUs (AMD EPYC).", "r²SCAN single point, 10 runs (10 atoms): from 32 s (240 k-points, light settings) to 2.0 min (240 k-points, spin-polarised, light settings) on 4 vCPUs (Intel Xeon), summing to 12 min.", "r²SCAN single point, 18 runs (spin-polarised, light settings): from 18 s (10 atoms, 245 k-points) to 6.5 min (20 atoms, 180 k-points) on 16 vCPUs (Intel Xeon), summing to 21 min.", "r²SCAN relaxation, 10 runs (spin-polarised): from 42 s (10 atoms, 245 k-points, 5 steps) to 2.3 min (20 atoms, 96 k-points, 8 steps) on 16 vCPUs (Intel Xeon), summing to 12 min.", "r²SCAN single point, 2 runs (10 atoms, spin-polarised, light settings): 47 s (245 k-points) and 49 s (360 k-points) on 16 vCPUs (Intel Xeon).", "r²SCAN single point (10 atoms, 240 k-points, spin-polarised, light settings): 2.8 min on 4 vCPUs (Intel Xeon).", "r²SCAN single point with band energies (10 atoms, 240 k-points, bands at 213 k-points): 27 s on 16 vCPUs (Intel Xeon).", "r²SCAN single point with density of states (10 atoms, 96 k-points, 768-point k-mesh for the density of states): 21 s on 16 vCPUs (Intel Xeon).", "r²SCAN+SOC single point with density of states (10 atoms, 96 k-points, 768-point k-mesh for the density of states): 57 s on 16 vCPUs (Intel Xeon).", "Together these used 11 vCPU-hours."]}}